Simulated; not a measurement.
{"fragment": "MoO2Cl2", "formula": "MoO2Cl2", "covered_by": "Cl*, 6 in the cell, or 4.8 a nm²", "face": "tetragonal MoSi₂(112)", "about": "Part of a network of reactions for the thermal atomic layer deposition of MoSi2 on itself. The slab was cut from the crystal at rev-vdW-DF2's lattice (a = 3.215, c = 7.867 Å), and is 8.3 Å thick, with its lowest 57% of atoms held and Si outermost. In rev-vdW-DF2 it had the lowest surface energy of 19 endings of 9 low-index faces that aren't polar, each in its smallest cell, at chemical potentials midway between those of the film's equilibria with its two neighbouring solids. In rev-vdW-DF2's tests of this slab with Cl, CO and an adatom, a finer k-mesh than the energies' moved an energy of adsorption by up to 0.02 eV (1.8%), a wider cell (where the site was the same) by 0.03 eV (2.3%), and more held layers by 0.09 eV (7.4%), where the percentages are of those energies' mean size. Its outer atoms shift off their symmetric places, in patterns that lie within 0.02 eV a cell of one another. The film is taken to be this form of the crystal, though it may grow in another, or be amorphous.", "method": "Plane-wave PAW DFT in our DFT code. rev-vdW-DF2 made the structures and vibrations, from starts that learned potentials proposed, and r²SCAN+rVV10, optB88-vdW and RPBE are single points on those structures. optB88-vdW is close kin to rev-vdW-DF2, so their agreement shows little. RPBE has no dispersion, so it binds large fragments too weakly, to the slab and to each other. A star marks what is adsorbed. Energies are electronic, with no zero-point energy unless they say so. PET-MAD ran with D3 dispersion. The slab is Mo24Si60, with its lowest 48 atoms held, in a cell of 1.24 nm² by 27.5 Å, with a dipole correction. Its k-mesh is 2×2 shifted for structures and 3×3 for energies, which are extrapolated from a Gaussian smearing of 0.2 eV. Each energy had a search for lower electronic states. rev-vdW-DF2's also tested for a magnet, and the other methods have spin only where it found one. In a bond or a structure the slab's atoms are marked (s) and the layer's (l), and z is from the slab's highest atom under the layer alone. Atoms count as bonded within 1.22 times the sum of their covalent radii plus 0.1 Å, and hollows of different stacking aren't told apart. Wavenumbers are with the slab held still, so by the reduced mass the stretch of a bond to one of its atoms is too low, by up to about half where that atom is much the lighter. The layer is held still too, so the stretch of a heavy atom's bond to one of its light atoms can be several times too low. The layer's copies are spectators, and whatever the equation names is added to them. Every structure has that same count, which stay whole on the slab but are arranged anew, and its energy is taken against the layer alone, as its own search arranged it, which needn't be the lowest way. What is added can squeeze the spectators into the rest of a small cell, which can cost more than on a wide face at this coverage. Only a metal atom that is added, bare or in a complex, may bond to spectators, and not if one of its ligands is their like. Any other bond to one counts as another species, and so as another step. Whether such a layer would form, or last at a process's temperature, isn't tested here.", "the_layer_alone_in_rev-vdW-DF2": {"copies_by_their_bonds": {"Cl to 1 Si": 6}}, "known_errors": ["Against 9 binding energies of H, O and small molecules on Ru, Rh and Ir, derived from measurements, the mean absolute error was 0.33 eV (29% of the mean size) in rev-vdW-DF2, 0.49 (43%) in r²SCAN+rVV10, 0.33 (29%) in optB88-vdW and 0.29 (25%) in RPBE. In rev-vdW-DF2, all of them were too strong. RPBE's error is mostly that of NH₃ and two alkanes, which it binds too weakly or not at all. In rev-vdW-DF2, 7 differences between them of over 0.2 eV (0.61 on average) were 25% off, and 100% had the right sign. So rev-vdW-DF2 missed our pass mark (0.2 eV and 25%, with differences under 50% off and 85% right in sign). Trends between faces are barely tested. No measured case had a halogen, a precursor or a large ligand, or was on Mo or a compound.", "In all 26 whole reactions that were checked against tabulated enthalpies (of metal halides, carbonyls and RuO₄), all four methods put the way from the gaseous precursor to the film too far uphill, by a mean 1.6 to 1.9 eV a molecule (47% to 57% of the mean size). Their spread doesn't show this error, and how it's shared among the steps is unknown.", "That check is of clean faces. Among spectators only two values were checked, water's binding among O on Ru and CO's barrier to burning among O on Rh (with 0.44 of a layer, against the measured 0.5), and the mean absolute error was 0.18 eV (20% of the mean size) in rev-vdW-DF2, 0.33 (37%) in r²SCAN+rVV10, 0.18 (21%) in optB88-vdW and 0.27 (30%) in RPBE. These are too few for a pass.", "A lower arrangement may exist. A fragment that is no step's reactant has seldom had such a start.", "Of 161 random states and tops on covered faces, a search twice as long from another seed found one lower by over 0.1 eV for 29 (18%), by 1.12 eV at most, and only a higher one for 25. It found one for 1 of the 2 that had none.", "In 14 random cases with no spin in the narrower cells, VASP's r²SCAN+rVV10 gave the saddles' heights over their two ends within 0.008 eV of this program's on average (1.0% of their mean size), and 0.04 eV at worst."], "search": "The learned potential PET-MAD relaxed 56 starts, and then 64 changes to the lowest. The starts brought the free molecule down onto the layer or into a hole in it, or took its poses from the clean face, so a lower form may lie behind a barrier. Some were set aside, as it bonded to a spectator (2 starts); it broke up (2 starts); one of the slab's atoms left its site (1 start). Another learned potential relaxed the lowest again. DFT relaxed 7 of the proposed structures. The given state is from one that was taken from the path of a step.", "reaction": "MoO2Cl2(g) → MoO2Cl2*", "its_energy_eV": {"covered": {"rev-vdW-DF2": -2.13, "r²SCAN+rVV10": -2.55, "optB88-vdW": -2.2, "RPBE": 0.27, "range": "2.82 eV, 158% of their mean size (0.42 eV without RPBE)", "signs": "differ, but only by RPBE's"}, "clean": {"rev-vdW-DF2": -2.96, "r²SCAN+rVV10": -3.25, "optB88-vdW": -3.02, "RPBE": -1.4}}, "rise_from_the_clean_face_eV": {"rev-vdW-DF2": 0.83, "r²SCAN+rVV10": 0.69, "optB88-vdW": 0.82, "RPBE": 1.67, "range": "0.98 eV, 98% of their mean size (0.14 eV without RPBE)", "signs": "agree"}, "entrance": "PET-MAD pressed the molecule through the layer onto the slab and lifted it off in several ways, and DFT relaxed only the highest point of the lowest one or two, with the height of its centre held and springs that keep its bonds from stretching far, which can raise it. A point whose layer then moved by over 0.8 Å is passed over, so the easiest way in may be lower. It lay 3.5 Å from the slab, and at 0.41 eV against the free molecule in rev-vdW-DF2. It was still 1.1 Å above the layer there, so that energy probably comes from bending the molecule or rearranging the layer, which weren't told apart. It may be a real cost of getting ready to bind, or may be the search's. The layer moved by up to 0.3 Å in that relaxation, so a point further in may lie higher.", "in_rev-vdW-DF2": {"bonded": "Mo to 2 Mo and 5 Si; Cl to 1 Si (×2); O to 1 Mo and 1 Si; O to 2 Si", "bonded_on_the_clean_face": "Mo to 1 Mo and 3 Si; O to 1 Si (×2)", "bonds_to_the_slab_Å": {"Mo1–Si(s)": [2.53, 2.57, 2.61, 2.8, 2.95], "Mo1–Mo(s)": [3.12, 3.15], "Cl2–Si(s)": [2.21], "Cl3–Si(s)": [2.67], "O4–Si(s)": [1.74], "O4–Mo(s)": [2.15], "O5–Si(s)": [1.75, 1.77]}, "own_bonds_Å": {"Mo1–Cl2": 2.55, "Mo1–Cl3": 2.34, "Mo1–O4": 2.05, "Mo1–O5": 2.12}, "bader_charge_e": -2.79, "bader_charges_e": {"Mo1": 1.1, "Cl2": -0.6, "Cl3": -0.48, "O4": -1.3, "O5": -1.51}, "work_function_eV": {"the_layer_alone": 5.84, "with_it": 5.82}, "to_the_nearest_spectators_Å": ["O5–Cl(l) 3.00", "Cl3–Cl(l) 3.22", "Cl3–Cl(l) 3.27"], "structure_Å": "Mo1 0.00 0.00 0.63; Cl2 -1.91 0.93 2.05; Cl3 1.23 1.38 2.07; O4 1.31 -1.57 0.46; O5 -1.04 -1.80 1.05; Si(s) -0.02 -0.08 -1.90; Mo(s) 2.41 -0.81 -1.22; Mo(s) -0.73 2.33 -1.30; Si(s) 1.66 1.63 -0.56; Si(s) -1.81 -1.79 -0.53; Si(s) 0.25 -2.94 0.64; Si(s) -2.35 0.72 -0.11; Cl(l) 0.75 -3.75 2.46; Cl(l) 4.34 0.55 2.10; Cl(l) 0.81 4.63 2.04"}, "doubts": ["Some of these results are doubtful; see the notes after them."], "notes_on_the_results": {"doubts": ["MoO2Cl2*, with the layer, moves an atom of the slab by about 1.26 Å, so it doesn't simply lie on the face as that was cut.", "In rev-vdW-DF2 1 of 5 starts of MoO2Cl2* on the clean face didn't stay as they were. The lowest of those became MoOCl2* + O*, 0.07 eV below the given state, which may be short-lived."]}, "run_times": ["a search for a fragment's layers with the learned potential PET-MAD (102 atoms): 1,778 s on 16 vCPUs (AMD EPYC).", "anneals by molecular dynamics, and relaxations with a learned potential, and not DFT (90 atoms): 94 s on one shared H100.", "relaxations with a learned potential, and not DFT, 2 runs (90 to 95 atoms): 1 s each on one shared H100.", "rev-vdW-DF2 relaxation of a slab in our DFT code, 12 runs (90 to 95 atoms): 42 to 324 s each on 16 vCPUs (AMD EPYC, Intel Xeon).", "rev-vdW-DF2 single point on a slab in our DFT code, with a search for lower electronic states, 5 runs (90 to 95 atoms): 28 to 475 s each on 16 vCPUs (AMD EPYC, Intel Xeon).", "a search for a fragment's poses with the learned potential PET-MAD (89 atoms): 1,492 s on 16 vCPUs (AMD EPYC).", "a search for a fragment's poses among spectators with the learned potential PET-MAD (95 atoms): 671 s on 16 vCPUs (AMD EPYC).", "r²SCAN+rVV10 single point on a slab in our DFT code, with a search for lower electronic states, 3 runs (90 to 95 atoms): 170 to 372 s each on 16 vCPUs (AMD EPYC, Intel Xeon).", "optB88-vdW single point on a slab in our DFT code, with a search for lower electronic states, 3 runs (90 to 95 atoms): 54 to 67 s each on 16 vCPUs (AMD EPYC, Intel Xeon).", "RPBE single point on a slab in our DFT code, with a search for lower electronic states, 3 runs (90 to 95 atoms): 31 to 65 s each on 16 vCPUs (AMD EPYC, Intel Xeon).", "rev-vdW-DF2 force constants of an adsorbate by finite differences in our DFT code (95 atoms): 480 s on 16 vCPUs (AMD EPYC).", "rev-vdW-DF2 relaxation with a molecule's height held in our DFT code, with the learned potential PET-MAD choosing the steps, 2 runs (95 atoms): 146 to 195 s each on 16 vCPUs (AMD EPYC)."]}